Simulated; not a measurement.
{"formula": "Li3Y2AlS6", "space_group": "C2/m", "property": "electric field gradients and quadrupole couplings", "method": {"name": "r²SCAN", "program": "dft", "known_error": "In our tests on 74 crystals, 83 quadrupole couplings of various elements lay typically 10% from the measured ones, and within 25% four times in five, though small ones can be far off."}, "notes": ["The gradients are for atoms at rest. Vzz is the tensor's principal value of largest size. A coupling is the size of eQVzz/h, for the isotope's tabulated quadrupole moment Q (Stone, IAEA, INDC(NDS)-0833, 2021). A site's number counts its element's sites in the structure's order.", "The remaining notes are on the crystal's structure and ground state.", "The gap in r²SCAN is typically 20 to 30% too narrow, by our tests."], "values": {"sites": {"Li1": {"Vzz_1e21_V_per_m2": 0.09, "asymmetry": 0.24, "isotope": "7Li", "quadrupole_coupling_size_MHz": 0.087, "highest_NQR_line_MHz": 0.044}, "Li2": {"Vzz_1e21_V_per_m2": -0.054, "asymmetry": 0.23, "isotope": "7Li", "quadrupole_coupling_size_MHz": 0.052, "highest_NQR_line_MHz": 0.026}, "Y": {"Vzz_1e21_V_per_m2": 2.15, "asymmetry": 0.09}, "Al": {"Vzz_1e21_V_per_m2": -0.31, "asymmetry": 0.46, "Vzz_axis": "at 42° to its shortest bond (to S)", "isotope": "27Al", "quadrupole_coupling_size_MHz": 1.11, "highest_NQR_line_MHz": 0.322}, "S1": {"Vzz_1e21_V_per_m2": 4.17, "asymmetry": 0.08, "isotope": "33S", "quadrupole_coupling_size_MHz": 7.0, "highest_NQR_line_MHz": 3.5}, "S2": {"Vzz_1e21_V_per_m2": 4.04, "asymmetry": 0.01, "isotope": "33S", "quadrupole_coupling_size_MHz": 6.78, "highest_NQR_line_MHz": 3.39}}}, "structure": {"cell": {"a": 6.559, "b": 11.402, "c": 6.483, "beta": 109.15}, "sites": [["Li", "2a", 0, 0, 0], ["Li", "4g", 0, 0.3488, 0], ["Y", "4h", 0, 0.168, 0.5], ["Al", "2d", 0, 0.5, 0.5], ["S", "4i", 0.2706, 0, 0.7354], ["S", "8j", 0.2312, 0.3476, 0.7412]], "relaxed_in": "r²SCAN", "starting_structure": "a calculated one from the Alexandria database"}, "ground_state": {"method": "r²SCAN", "program": "dft", "energy_above_hull_meV_per_atom": 67, "magnetic_order": "none"}, "notes_on_the_results": {"notes": ["By Löwdin's projections, Al's p orbital along the axis of Vzz holds 0.57 electrons, and the two across it 0.56 each on average. These counts move charge from anions to cations, so they compare only between sites with like neighbours, and to about 0.03 electron. In our tests an imbalance of under 0.2 electron followed the gradient poorly."]}, "run_times": {"this_property": ["r²SCAN single point with electric field gradients (12 atoms, 192 k-points): 18 s on 4 vCPUs (Intel Xeon).", "r²SCAN single point (12 atoms, 192 k-points): 26 s on 4 vCPUs (Intel Xeon).", "Together these used 2.9 vCPU-minutes."]}}